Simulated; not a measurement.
{"formula": "Ca11Al14O32", "space_group": "C2", "property": "Seebeck coefficient against doping and temperature", "of": {"carriers": "holes"}, "method": {"name": "Boltzmann equation at a constant relaxation time, on r²SCAN's bands with spin–orbit coupling", "program": "The DFT code and BoltzTraP2 26.3.1", "known_error": "In our only tests with gaps over 1 eV in r²SCAN, on three oxides and TiCoSb, whose gaps reach 2.2 eV, it fell short of all 14 measured coefficients, typically by a third. Our checks add no k-points between the lines that a note describes, so a value can occasionally be off by several times what they show, above all where many bands cross near an edge, as in a supercell."}, "notes": ["Each mass is that of one parabolic band with as many holes and the same conductivity or Seebeck coefficient.", "The values without an axis are for grains of all orientations side by side. In so low a symmetry the axes are the conductivity's principal ones, which are found anew at each doping and temperature.", "While one sign of carrier conducts, the coefficient depends on how the relaxation time changes with energy, and not on its length. The second set of values has scattering in proportion to the density of states, which in doped crystals missed measurements by more, nearly always falling short, and sometimes had the wrong sign.", "Doping only moves the Fermi level in the static crystal's bands, which is crude at 10²¹ per cm³. Phonon drag and polarons are left out, and whether the crystal can be so doped or so heated isn't calculated.", "The remaining notes are on the crystal's structure and ground state.", "The gap in r²SCAN is typically 20 to 30% too narrow, by our tests."], "caution": "Some of these results are doubtful; see the notes after them.", "structure": {"cell": {"a": 16.972, "b": 11.986, "c": 11.945, "beta": 134.74}, "sites": [["Ca", "2a", 0, 0, 0], ["Ca", "2a", 0, 0.4742, 0], ["Ca", "2b", 0, 0.7275, 0.5], ["Ca", "4c", 0.1124, 0.8637, 0.8609], ["Ca", "4c", 0.1338, 0.3558, 0.3882], ["Ca", "4c", 0.2477, 0.1111, 0.6321], ["Ca", "4c", 0.2499, 0.6098, 0.8871], ["Al", "2a", 0, 0.7359, 0], ["Al", "2b", 0, 0.9886, 0.5], ["Al", "4c", 0.017, 0.5936, 0.2498], ["Al", "4c", 0.0176, 0.1269, 0.2868], ["Al", "4c", 0.1255, 0.3592, 0.8735], ["Al", "4c", 0.2263, 0.8772, 0.2124], ["Al", "4c", 0.2325, 0.8434, 0.7496], ["Al", "4c", 0.2492, 0.6098, 0.6251], ["O", "4c", 0.0325, 0.2602, 0.7382], ["O", "4c", 0.0434, 0.4652, 0.8492], ["O", "4c", 0.0556, 0.6449, 0.1548], ["O", "4c", 0.0622, 0.0582, 0.4525], ["O", "4c", 0.0644, 0.6787, 0.748], ["O", "4c", 0.0683, 0.0458, 0.8844], ["O", "4c", 0.0948, 0.8274, 0.034], ["O", "4c", 0.1008, 0.8968, 0.6555], ["O", "4c", 0.1475, 0.5534, 0.436], ["O", "4c", 0.1497, 0.1633, 0.3613], ["O", "4c", 0.1805, 0.4235, 0.2456], ["O", "4c", 0.1918, 0.0145, 0.2232], ["O", "4c", 0.1926, 0.7106, 0.6571], ["O", "4c", 0.2148, 0.4128, 0.8607], ["O", "4c", 0.2174, 0.3052, 0.0659], ["O", "4c", 0.2189, 0.2957, 0.6302]], "relaxed_in": "r²SCAN", "starting_structure": "a calculated one from the Materials Project"}, "values": {"net_doping_per_cm3": [1e+18, 1e+19, 1e+20, 1e+21], "seebeck_coefficient_microvolt_per_K": {"300 K": [724, 526, 326, 109], "600 K": [746, 548, 349, 142], "900 K": [805, 607, 409, 220]}, "seebeck_coefficient_with_scattering_by_density_of_states_microvolt_per_K": {"300 K": [724, 526, 326, 110], "600 K": [788, 590, 392, 204], "900 K": [896, 697, 500, 319]}, "seebeck_coefficient_by_axis_microvolt_per_K": {"best conducting": {"300 K": [724, 525, 325, 109], "600 K": [746, 547, 348, 142], "900 K": [800, 602, 404, 215]}, "second": {"300 K": [725, 527, 327, 110], "600 K": [746, 547, 348, 141], "900 K": [800, 602, 404, 214]}, "third": {"300 K": [728, 530, 330, 113], "600 K": [752, 553, 354, 148], "900 K": [844, 645, 448, 264]}}, "conductivity_over_relaxation_time_1e18_per_ohm_m_s": {"300 K": [0.00014, 0.0014, 0.013, 0.11], "600 K": [7e-05, 0.0007, 0.0069, 0.056], "900 K": [5.5e-05, 0.00055, 0.0054, 0.049]}, "conductivity_over_relaxation_time_by_axis_1e18_per_ohm_m_s": {"best conducting": {"300 K": [0.00024, 0.0024, 0.023, 0.18], "600 K": [0.00012, 0.0012, 0.012, 0.098], "900 K": [9.5e-05, 0.00095, 0.0093, 0.083]}, "second": {"300 K": [0.00013, 0.0013, 0.013, 0.1], "600 K": [6.8e-05, 0.00068, 0.0067, 0.055], "900 K": [5.3e-05, 0.00053, 0.0052, 0.046]}, "third": {"300 K": [4e-05, 0.0004, 0.0039, 0.031], "600 K": [2.1e-05, 0.00021, 0.0021, 0.017], "900 K": [1.8e-05, 0.00018, 0.0018, 0.016]}}, "fermi_level_below_the_valence_band_top_eV": {"300 K": [-0.21, -0.15, -0.09, -0.02], "600 K": [-0.42, -0.3, -0.18, -0.05], "900 K": [-0.64, -0.47, -0.29, -0.09]}, "conductivity_mass_in_electron_masses": {"300 K": [210, 210, 210, 270], "600 K": [400, 400, 410, 500], "900 K": [510, 510, 520, 580]}, "seebeck_mass_in_electron_masses": {"300 K": [6.0, 6.0, 5.8, 4.0], "600 K": [3.5, 3.5, 3.5, 2.8], "900 K": [3.7, 3.7, 3.7, 3.8]}, "highest_power_factor_over_relaxation_time_1e10_W_per_m_K2_s": {"300 K": 0.2, "600 K": 0.13, "900 K": 0.24}, "doping_at_that_power_factor_per_cm3": {"300 K": 4e+20, "600 K": 5e+20, "900 K": 1e+21}, "seebeck_coefficient_at_that_power_factor_microvolt_per_K": {"300 K": 208, "600 K": 202, "900 K": 220}, "gap_of_these_bands_eV": 3.83}, "ground_state": {"method": "r²SCAN", "program": "dft", "energy_above_hull_meV_per_atom": 14, "magnetic_order": "none"}, "notes_on_the_results": {"notes": ["The holes are so heavy that they may hop rather than move in bands, which the calculation assumes.", "The bands have a gap of 3.83 eV, against a gap of 3.83 eV without spin–orbit coupling.", "Within 0.3 eV of their top, the valence bands have maxima at the zone-boundary point k = (1, 0, −0.5) (one valley, shared by 2 bands), at the zone-boundary point k = (1, 0, −0.5) (one valley, 0.22 eV lower) and at Γ (one valley, 0.28 eV lower). Here k is in the reciprocal axes of the conventional cell. Valleys with a barrier of under 15 meV between them count as one. Where two bands cross, the interpolation can make the crossing look like a valley.", "The sums count the calculated bands' states within 1.2 eV of the band edges, with BoltzTraP2's limit on the Fermi function's argument (fd._FD_XMAX) set to 60. For the second set, our script finds the mean squared velocity at each energy in bins of 0.005 meV, on up to eight randomly shifted k-meshes.", "BoltzTraP2 interpolated the bands from 946 k-points that symmetry leaves distinct, and misses further points near the edges by about 1 meV. The crystal's lattice planes lie up to 8.5 Å apart, so each k-point near a band edge was put on a line of 16 across the zone, at right angles to those planes. As a check, the sums were repeated with lines of half as many, with other random shifts. That changes the given tables of Seebeck coefficients and conductivities by 2% or less, with a coefficient's size taken as at least 86 μV/K and at most 500.", "The highest power factor is sought among the dopings of 10¹⁷ to 10²¹ per cm³ that give the coefficient the carriers' own sign, and leave the Fermi level within 0.5 eV of the gap. At 900 K it is still rising at one of those limits."]}, "run_times": {"this_property": ["r²SCAN+SOC single point with band energies, 3 runs (57 atoms, 16 k-points): from 45 s (bands at 5 k-points) to 9.7 min (bands at 68 k-points) on 16 vCPUs, summing to 12 min.", "r²SCAN+SOC single point with band energies, 8 runs (57 atoms, 16 k-points): from 7.7 min to 19 min (both of those: bands at 111 k-points) on 16 vCPUs (Intel Xeon), summing to 1.8 h.", "BoltzTraP2, band interpolation and Boltzmann transport, 2 runs (57 atoms, 62 bands): 37 s (466 irreducible k-points) and 44 s (946 irreducible k-points) on 4 vCPUs (AMD EPYC).", "BoltzTraP2, band interpolation and search for valleys (57 atoms, 62 bands, 66 irreducible k-points): 2 s on 4 vCPUs (Intel Xeon).", "Together these used 32 vCPU-hours."]}}